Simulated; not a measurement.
{"formula": "Ag4TeF10", "space_group": "I4/m", "property": "plasma frequency and Fermi velocity", "method": {"name": "r²SCAN", "program": "The DFT code and BoltzTraP2 26.3.1", "known_error": "In our tests on 28 metals, its plasma frequencies missed the measured ones by 13% in the median and were mostly too high, most of all in the magnets Fe and FeSn, at 1.7 and 2.6 times the measured."}, "notes": ["BoltzTraP2 interpolated the bands from 395 irreducible k-points. The sums over the Fermi surface are at 300 K, without spin–orbit coupling. The plasma frequency is Drude's, unscreened. All electrons are taken to have one mean free path λ, which isn't calculated. Correlations that make electrons heavier are left out.", "These are the figures of the magnetic order that is given, and can change much with that order.", "The remaining notes are on the crystal's structure and ground state.", "Without a U, r²SCAN can turn an insulating oxide or halide with moments into a metal.", "r²SCAN can give a metal moments that are too large, or that the real one lacks, and can choose the wrong order."], "caution": "The crystal's structure or ground state is in some doubt; see the notes after the results.", "structure": {"cell": {"a": 8.69, "c": 5.447}, "sites": [["Ag", "8h", 0.1949, 0.411, 0], ["Te", "2a", 0, 0, 0], ["F", "4d", 0, 0.5, 0.25], ["F", "16i", 0.1163, 0.1689, 0.2338]], "relaxed_in": "r²SCAN", "starting_structure": "a calculated one from the Alexandria database"}, "values": {"plasma_frequency_eV": 0.4, "rms_fermi_velocity_1e5_m_per_s": 0.5, "resistivity_times_mean_free_path_1e-16_ohm_m2": 182, "lowest_plasma_frequency_eV": 0.25, "highest_plasma_frequency_eV": 0.6, "resistivity_times_mean_free_path_along_best_axis_1e-16_ohm_m2": 84.5, "resistivity_times_mean_free_path_along_worst_axis_1e-16_ohm_m2": 427, "spin_polarisation_of_current_percent": -100}, "ground_state": {"method": "r²SCAN", "program": "dft", "energy_above_hull_meV_per_atom": 107, "magnetic_order": "ferromagnetic", "kind_of_order_is_decided_in_this_method": false}, "notes_on_the_results": {"notes": ["The plasma frequency is 0.25 eV in the ab plane and 0.60 along c, with a root mean square of 0.40.", "The resistivity times λ is 427 × 10⁻¹⁶ Ω m² in the ab plane and 84.5 along c, with a harmonic mean of 182.", "The mean plasma frequency is 0.00 eV for the majority spin and 0.40 eV for the minority spin, which add in squares. In these sums the two spins have 0.00 and 0.33 states per eV and atom. With one relaxation time, the current's spin polarisation is 100%, in favour of the minority spin.", "The remaining notes are on the crystal's structure and ground state.", "The magnetic order is undecided, since the lowest states are too close to rank with confidence.", "The ground state's Fermi level lies about 0.2 eV below a gap of about 3.3 eV, with 2 holes between them for every 15 atoms."]}, "run_times": {"this_property": ["r²SCAN single point with band energies, 5 runs (15 atoms, 500 k-points, spin-polarised): from 20 s (bands at 56 k-points) to 52 s (bands at 320 k-points) on 16 vCPUs (AMD EPYC), summing to 2.8 min.", "BoltzTraP2, band interpolation and Boltzmann transport, 3 runs (15 atoms, 6 bands): from 4 s (56 irreducible k-points) to 6 s (395 irreducible k-points) on 4 vCPUs (AMD EPYC), summing to 14 s.", "Together these used 46 vCPU-minutes."]}}